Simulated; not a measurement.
{"formula": "CaY2MoO6", "space_group": "P1", "property": "band gap and magnetic moments under pressure", "method": {"name": "r²SCAN+U (U = 2.7 eV on Mo), from cells of slightly less and more volume with the shape and atoms relaxed, at 0 K", "program": "dft", "known_error": "In our tests of r²SCAN on nine mostly stiff crystals without moments, the gap's dE/d ln V was on average 1.0 eV from the measured one and its dE/dP 7 meV per GPa, though a soft crystal's error per GPa can be many times that, and those tests say nothing of a magnet's slopes."}, "notes": ["The remaining notes are on the crystal's structure and ground state.", "The gap in r²SCAN+U may be too narrow, but a U on Mo or W can also open a gap in a crystal that is really a metal.", "r²SCAN+U can choose the wrong magnetic order, or give one to a crystal that really has none."], "caution": "Some of these results are doubtful; see the notes after them.", "values": {"gap_slope_with_pressure_meV_per_GPa": -3.0, "gap_slope_with_log_volume_eV": 0.4, "least_direct_gap_slope_with_log_volume_eV": 0.4, "log_moment_slope_with_log_volume": 0.15, "hydrostatic_bulk_modulus_GPa": 135}, "structure": {"cell": {"a": 5.63, "b": 5.645, "c": 5.876, "alpha": 117.83, "beta": 90.37, "gamma": 119.49}, "sites": [["Ca", "1a", 0, 0, 0], ["Y", "1a", 0.2138, 0.4358, 0.6507], ["Y", "1a", 0.7241, 0.4449, 0.1681], ["Mo", "1a", 0.5152, 0.0247, 0.5377], ["O", "1a", 0.137, 0.5384, 0.331], ["O", "1a", 0.323, 0.2008, 0.8075], ["O", "1a", 0.4068, 0.1875, 0.3407], ["O", "1a", 0.5988, 0.9314, 0.8152], ["O", "1a", 0.7756, 0.9236, 0.3403], ["O", "1a", 0.8839, 0.4915, 0.8176]], "relaxed_in": "r²SCAN+U (U = 2.7 eV on Mo)", "starting_structure": "a calculated one from the Alexandria database"}, "ground_state": {"method": "r²SCAN+U", "program": "dft", "energy_above_hull_meV_per_atom": 73, "band_gap_eV": 1.81, "magnetic_order": "antiferromagnetic"}, "notes_on_the_results": {"notes": ["With 2% less and more volume (steps of 0.02 in ln V), and the shape and atoms relaxed, in the same magnetic order, the pressure changes by +2.79 and −2.61 GPa, which is a bulk modulus of 135 GPa. Each 1% of volume changes a by 0.22%, b by 0.20% and c by 0.48%, and the angles too.", "The r²SCAN+U gap changes by −8 meV when squeezed and by +8 meV when stretched, so dE/d ln V is 0.40 eV and dE/dP is −3.0 meV per GPa.", "The gap stays direct, so the least direct gap has nearly the same slope.", "The integral of the spin density's size, which is 0.22 μB per atom, changes by −0.30% when squeezed and by +0.30% when stretched, so d ln m/d ln V is 0.15.", "A slope of under 1 eV in the volume is within the method's error, so even its sign is unsure."]}, "run_times": {"this_property": ["r²SCAN+U relaxation in a fixed cell, 9 runs (20 atoms, 150 k-points, spin-polarised): from 1.9 min (4 steps) to 3.8 min (6 steps) on 16 vCPUs (AMD EPYC), summing to 26 min.", "r²SCAN+U single point with band energies, 3 runs (20 atoms, 150 k-points, bands at 83 k-points, spin-polarised): 49 to 62 s each on 16 vCPUs (AMD EPYC), summing to 2.7 min.", "Together these used 7.7 vCPU-hours."]}}